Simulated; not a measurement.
{"formula": "Ba8CoTi3Si8O32", "space_group": "P4", "property": "band gap", "method": {"name": "HSE06, without phonons or spin–orbit coupling", "program": "dft", "known_error": "In our tests on 44 magnetic insulators of 3d metals, HSE06 missed the measured gap, mostly an edge of absorption, by 0.7 eV on average, and was usually too wide."}, "notes": ["Whether the gap is direct is left open, since the calculated cell is nearly 2 copies of a smaller one, whose bands it folds together.", "Excitations within a partly filled d shell can absorb light far below this gap.", "The remaining notes are on the crystal's structure and ground state.", "r²SCAN+U can choose the wrong magnetic order, or give one to a crystal that really has none."], "caution": "The crystal's structure or ground state is in some doubt; see the notes after the results.", "values": {"band_gap_eV": 3.19, "gap_type": null, "least_direct_gap_eV": null, "sizes_of_the_largest_moments_within_atomic_spheres_μB": {"Co": 3.04, "O": 0.84}}, "structure": {"cell": {"a": 12.072, "c": 5.23}, "sites": [["Ba", "4d", 0.0771, 0.2507, 0], ["Ba", "4d", 0.2496, 0.5774, 0.0014], ["Co", "1a", 0, 0, 0.5539], ["Ti", "1b", 0.5, 0.5, 0.5434], ["Ti", "2c", 0, 0.5, 0.5394], ["Si", "4d", 0.1208, 0.7527, 0.52], ["Si", "4d", 0.2503, 0.378, 0.5189], ["O", "1a", 0, 0, 0.2268], ["O", "1b", 0.5, 0.5, 0.2201], ["O", "2c", 0, 0.5, 0.2157], ["O", "4d", 0.0647, 0.8591, 0.6595], ["O", "4d", 0.0644, 0.6433, 0.6469], ["O", "4d", 0.1223, 0.7542, 0.2156], ["O", "4d", 0.1426, 0.4359, 0.6491], ["O", "4d", 0.2509, 0.3769, 0.2145], ["O", "4d", 0.2497, 0.7508, 0.6336], ["O", "4d", 0.3581, 0.4339, 0.6527]], "relaxed_in": "r²SCAN+U (U = 2.3 eV on Co and 1.4 eV on Ti)", "starting_structure": "a calculated one from the Materials Project"}, "ground_state": {"method": "r²SCAN+U", "program": "dft", "energy_above_hull_meV_per_atom": 20, "band_gap_eV": 1.88, "magnetic_order": "ferromagnetic", "kind_of_order_is_decided_in_this_method": false}, "notes_on_the_results": {"notes": ["The remaining notes are on the crystal's structure and ground state.", "The magnetic order is undecided, since the lowest states are too close to rank with confidence."]}, "run_times": {"this_property": ["HSE06 single point with band energies (52 atoms, 8 k-points, bands at 4 k-points, spin-polarised): 2.1 min on 32 vCPUs (AMD EPYC)."]}}